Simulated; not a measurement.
{"formula": "Bi(NO3)3", "space_group": "P2_1/c", "property": "band gap under pressure", "method": {"name": "r²SCAN+rVV10, from cells of slightly less and more volume with the shape and atoms relaxed, at 0 K", "program": "dft", "known_error": "In our tests of r²SCAN on nine mostly stiff crystals without moments, the gap's dE/d ln V was on average 1.0 eV from the measured one and its dE/dP 7 meV per GPa, though a soft crystal's error per GPa can be many times that."}, "notes": ["Its molecules, chains or layers are only weakly bound to one another, so the modulus, and any slope per GPa, is rough.", "The slopes leave out spin–orbit coupling, which can change them.", "The remaining notes are on the crystal's structure and ground state.", "Without spin–orbit coupling, a wide gap in r²SCAN+rVV10 of an oxide of Bi is typically within about 10% of the measured edge of absorption.", "With spin–orbit coupling a gap in r²SCAN+rVV10 is usually too narrow, so it needn't be nearer the real one than the gap without."], "caution": "Some of these results are doubtful; see the notes after them.", "values": {"gap_slope_with_pressure_meV_per_GPa": -29.1, "gap_slope_with_log_volume_eV": 0.62, "least_direct_gap_slope_with_log_volume_eV": 0.6, "hydrostatic_bulk_modulus_GPa": 21.3}, "structure": {"cell": {"a": 10.906, "b": 6.281, "c": 9.77, "beta": 93.16}, "sites": [["Bi", "4e", 0.2335, 0.1536, 0.2166], ["N", "4e", -0.0018, 0.1324, 0.6581], ["N", "4e", 0.2924, 0.7149, 0.2021], ["N", "4e", 0.3843, 0.2092, 0.9744], ["O", "4e", 0.0399, 0.262, 0.5753], ["O", "4e", 0.0598, 0.0879, 0.7667], ["O", "4e", 0.1046, 0.5497, 0.8688], ["O", "4e", 0.2153, 0.6998, 0.6166], ["O", "4e", 0.2652, 0.217, 0.9596], ["O", "4e", 0.3224, 0.527, 0.1907], ["O", "4e", 0.3385, 0.6715, 0.7975], ["O", "4e", 0.4288, 0.1398, 0.0853], ["O", "4e", 0.4448, 0.2289, 0.3805]], "relaxed_in": "r²SCAN+rVV10", "starting_structure": "a guess, made by putting other elements into another crystal's structure, and relaxing or resizing it with learned potentials"}, "ground_state": {"method": "r²SCAN+rVV10", "program": "dft", "energy_above_hull_meV_per_atom": 0, "band_gap_eV": 3.84, "band_gap_with_spin_orbit_eV": 3.51, "magnetic_order": "none"}, "notes_on_the_results": {"notes": ["With 2% less and more volume (steps of 0.02 in ln V), and the shape and atoms relaxed, the pressure changes by +0.46 and −0.39 GPa, which is a bulk modulus of 21.3 GPa. Each 1% of volume changes a by 0.32%, b by 0.19% and c by 0.48%, and the angles too.", "The r²SCAN+rVV10 gap changes by −12 meV when squeezed and by +12 meV when stretched, so dE/d ln V is 0.62 eV and dE/dP is −29.1 meV per GPa.", "The gap stays direct, so the least direct gap has nearly the same slope.", "A slope of under 1 eV in the volume is within the method's error, so even its sign is unsure.", "The remaining notes are on the crystal's structure and ground state.", "The ground state's band edges weren't searched for again with spin–orbit coupling, so its gap with that may be too wide."]}, "run_times": {"this_property": ["r²SCAN+rVV10 relaxation in a fixed cell, 9 runs (52 atoms, 60 k-points): from 38 s (5 steps) to 3.4 min (9 steps) on 16 vCPUs, summing to 20 min.", "r²SCAN+rVV10 single point with band energies, 3 runs (52 atoms, 18 k-points, bands at 29 k-points): 34 to 38 s each on 16 vCPUs (Intel Xeon), summing to 1.8 min.", "Together these used 5.8 vCPU-hours."]}}